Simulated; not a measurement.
{"formula": "Zr4Rh3Pt", "space_group": "Pm", "property": "electric field gradients and quadrupole couplings", "method": {"name": "r²SCAN", "program": "dft", "known_error": "These runs use's own PAW data, which differ from the ground state's."}, "notes": ["The gradients are for atoms at rest. Vzz is the tensor's principal value of largest size. A coupling is the size of eQVzz/h, for the isotope's tabulated quadrupole moment Q (Stone, IAEA, INDC(NDS)-0833, 2021). A site's number counts its element's sites in the structure's order.", "Spin–orbit coupling is left out, which can move the gradients at and beside Pt. In our tests it moved some heavy elements' by next to nothing, and Bi's in Bi₂Se₃ by over half.", "We haven't compared a gradient at Pt with measurement, so the known error doesn't cover it."], "caution": "Some of these results are doubtful; see the notes after them.", "values": {"sites": {"Zr1": {"Vzz_1e21_V_per_m2": 7.46, "asymmetry": 0.13, "isotope": "91Zr", "quadrupole_coupling_size_MHz": 31.8, "highest_NQR_line_MHz": 9.49}, "Zr2": {"Vzz_1e21_V_per_m2": 7.42, "asymmetry": 0.25, "isotope": "91Zr", "quadrupole_coupling_size_MHz": 31.6, "highest_NQR_line_MHz": 9.35}, "Zr3": {"Vzz_1e21_V_per_m2": 6.39, "asymmetry": 0.43, "isotope": "91Zr", "quadrupole_coupling_size_MHz": 27.2, "highest_NQR_line_MHz": 7.9}, "Zr4": {"Vzz_1e21_V_per_m2": 6.69, "asymmetry": 0.18, "isotope": "91Zr", "quadrupole_coupling_size_MHz": 28.5, "highest_NQR_line_MHz": 8.48}, "Rh1": {"Vzz_1e21_V_per_m2": -3.28, "asymmetry": 0.52}, "Rh2": {"Vzz_1e21_V_per_m2": 3.19, "asymmetry": 0.91}, "Rh3": {"Vzz_1e21_V_per_m2": -5.1, "asymmetry": 0.97}, "Pt": {"Vzz_1e21_V_per_m2": 16.1, "asymmetry": 0.73, "Vzz_axis": "at 87° to its shortest bond (to Zr)"}}}, "structure": {"cell": {"a": 5.359, "b": 4.429, "c": 6.182, "beta": 89.62}, "sites": [["Zr", "1a", 0, 0, 0], ["Zr", "1a", 0.2161, 0, 0.4927], ["Zr", "1b", 0.4954, 0.5, 0.8479], ["Zr", "1b", 0.7157, 0.5, 0.3444], ["Rh", "1a", 0.5303, 0, 0.1229], ["Rh", "1a", 0.68, 0, 0.6251], ["Rh", "1b", 0.1931, 0.5, 0.2177], ["Pt", "1b", 0.0127, 0.5, 0.7156]], "relaxed_in": "r²SCAN", "starting_structure": "a guess, made by putting other elements into another crystal's structure, and relaxing or resizing it with learned potentials"}, "ground_state": {"method": "r²SCAN", "program": "dft", "energy_above_hull_meV_per_atom": 10, "magnetic_order": "none"}, "notes_on_the_results": {"notes": ["By Löwdin's projections in the DFT code, Pt's d orbitals hold 8.90 electrons, and dxy + dx²−y² − (dxz + dyz)/2 − dz² is −0.04, with z along the axis of Vzz. These counts move charge from anions to cations, so they compare only between sites with like neighbours, and to about 0.03 electron. A positive imbalance makes Vzz more positive, but uneven p orbitals, which aren't counted, often outweigh it.", "The gradient at Pt is what is left of large parts that cancel.", "At Zr1, Zr2, Zr3, Zr4, Rh1, Rh2 and Rh3, a coarser mesh of k-points may change the gradient by up to a quarter, or by 0.04 × 10²¹ V/m² where it is small.", "Where the asymmetry is near 1, Vzz's sign and axis say little."]}, "run_times": {"this_property": ["r²SCAN single point with electric field gradients (8 atoms, 2,574 k-points): 57 s on 16 vCPUs (Intel Xeon).", "r²SCAN single point with electric field gradients on a coarser k-mesh as a check (8 atoms, 1,176 k-points): 80 s on 4 vCPUs (Intel Xeon).", "r²SCAN single point (8 atoms, 576 k-points): 24 s on 16 vCPUs (AMD EPYC).", "Together these used 27 vCPU-minutes."]}}